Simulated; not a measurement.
{"formula": "BaSrAg2S2F2", "space_group": "P4mm", "property": "Seebeck coefficient against doping and temperature", "of": {"carriers": "electrons"}, "method": {"name": "Boltzmann equation at a constant relaxation time, on HSE06's bands with spin–orbit coupling, as our own script fitted them to its levels and r²SCAN's", "program": "The DFT code and BoltzTraP2 26.3.1", "known_error": "In our only tests with gaps over 1 eV in r²SCAN, on three oxides and TiCoSb, whose gaps reach 2.2 eV, it fell short of all 14 measured coefficients, typically by a third. Our checks add no k-points between the lines that a note describes, so a value can occasionally be off by several times what they show, above all where many bands cross near an edge, as in a supercell."}, "notes": ["Each mass is that of one parabolic band with as many electrons and the same conductivity or Seebeck coefficient.", "The values without an axis are for grains of all orientations side by side.", "While one sign of carrier conducts, the coefficient depends on how the relaxation time changes with energy, and not on its length. The second set of values has scattering in proportion to the density of states, which in doped crystals missed measurements by more, nearly always falling short, and sometimes had the wrong sign.", "The highest power factor is sought among the dopings of 10¹⁷ to 10²¹ per cm³ that give the coefficient the carriers' own sign, and leave the Fermi level within 0.5 eV of the gap.", "Doping only moves the Fermi level in the static crystal's bands, which is crude at 10²¹ per cm³. Phonon drag and polarons are left out, and whether the crystal can be so doped or so heated isn't calculated.", "The remaining notes are on the crystal's structure and ground state.", "r²SCAN puts Cu's and Ag's filled d levels too high, so such a compound's gap is typically 0.6 to 1.1 eV too narrow, and can close."], "caution": "Some of these results are doubtful; see the notes after them.", "values": {"net_doping_per_cm3": [1e+18, 1e+19, 1e+20, 1e+21], "seebeck_coefficient_microvolt_per_K": {"300 K": [-372, -185, -56, null], "600 K": [-464, -270, -106, null], "900 K": [-520, -324, -146, null]}, "seebeck_coefficient_with_scattering_by_density_of_states_microvolt_per_K": {"300 K": [-324, -141, -28, null], "600 K": [-410, -217, -59, null], "900 K": [-460, -265, -89, null]}, "seebeck_coefficient_by_axis_microvolt_per_K": {"a": {"300 K": [-372, -186, -57, null], "600 K": [-466, -272, -109, null], "900 K": [-524, -328, -152, null]}, "c": {"300 K": [-371, -184, -53, null], "600 K": [-460, -265, -96, null], "900 K": [-507, -310, -126, null]}}, "conductivity_over_relaxation_time_1e18_per_ohm_m_s": {"300 K": [0.07, 0.69, 6.0, null], "600 K": [0.065, 0.64, 5.7, null], "900 K": [0.059, 0.58, 5.3, null]}, "conductivity_over_relaxation_time_by_axis_1e18_per_ohm_m_s": {"a": {"300 K": [0.077, 0.76, 6.7, null], "600 K": [0.072, 0.71, 6.4, null], "900 K": [0.067, 0.66, 6.1, null]}, "c": {"300 K": [0.055, 0.54, 4.5, null], "600 K": [0.05, 0.49, 4.2, null], "900 K": [0.044, 0.43, 3.7, null]}}, "fermi_level_above_the_conduction_band_bottom_eV": {"300 K": [-0.04, 0.03, 0.18, null], "600 K": [-0.15, -0.02, 0.17, null], "900 K": [-0.28, -0.09, 0.14, null]}, "conductivity_mass_in_electron_masses": {"300 K": [0.4, 0.41, 0.47, null], "600 K": [0.44, 0.44, 0.49, null], "900 K": [0.48, 0.48, 0.53, null]}, "seebeck_mass_in_electron_masses": {"300 K": [0.39, 0.39, 0.41, null], "600 K": [0.4, 0.4, 0.42, null], "900 K": [0.41, 0.41, 0.42, null]}, "highest_power_factor_over_relaxation_time_1e10_W_per_m_K2_s": {"300 K": 2.5, "600 K": 6.7, "900 K": 11}, "doping_at_that_power_factor_per_cm3": {"300 K": 2e+19, "600 K": 6e+19, "900 K": 1e+20}, "seebeck_coefficient_at_that_power_factor_microvolt_per_K": {"300 K": -134, "600 K": -138, "900 K": -149}, "gap_of_these_bands_eV": 2.38}, "structure": {"cell": {"a": 4.155, "c": 9.253}, "sites": [["Ag", "2c", 0.5, 0, 0], ["Ba", "1a", 0, 0, 0.3447], ["Sr", "1b", 0.5, 0.5, 0.666], ["S", "1a", 0, 0, 0.8176], ["S", "1b", 0.5, 0.5, 0.1862], ["F", "2c", 0.5, 0, 0.5192]], "relaxed_in": "r²SCAN", "starting_structure": "a calculated one from the Open Quantum Materials Database"}, "ground_state": {"method": "r²SCAN", "program": "dft", "energy_above_hull_meV_per_atom": 6, "magnetic_order": "none"}, "notes_on_the_results": {"notes": ["The bands are r²SCAN's, corrected by a fit to HSE06's own levels at 47 k-points. Near the edges the fit misses a point that is left out of it by about 2 meV, on average.", "The bands have a gap of 2.38 eV, against a gap of 1.76 eV in r²SCAN with spin–orbit coupling.", "Within 0.3 eV of their bottom, the conduction bands have minima at Γ (one valley).", "The sums count the calculated bands' states within 1.2 eV of the band edges, with BoltzTraP2's limit on the Fermi function's argument (fd._FD_XMAX) set to 60. For the second set, our script finds the mean squared velocity at each energy in bins of 0.005 meV, on up to eight randomly shifted k-meshes.", "BoltzTraP2 interpolated the bands from 449 k-points that symmetry leaves distinct, and misses further points near the edges by about 1 meV. The crystal's lattice planes lie up to 9.3 Å apart, so each k-point near a band edge was put on a line of 16 across the zone, at right angles to those planes. As a check, the sums were repeated with lines of half as many, and with a Fourier series that is smoother from one line to the next, each time with other random shifts. That changes the given tables of Seebeck coefficients and conductivities by 1% or less, with a coefficient's size taken as at least 86 μV/K and at most 500.", "A null Seebeck coefficient at one doping is where the Fermi level would lie over 0.5 eV beyond the gap, which wasn't calculated."]}, "run_times": {"this_property": ["r²SCAN+SOC single point with band energies, 3 runs (8 atoms, 64 k-points): from 19 s (bands at 66 k-points) to 22 s (bands at 62 k-points) on 16 vCPUs (Intel Xeon), summing to 61 s.", "r²SCAN+SOC single point with band energies, 2 runs (8 atoms, 64 k-points): 18 s (bands at 4 k-points) and 28 s (bands at 10 k-points) on 4 vCPUs (Intel Xeon).", "Gaussian-process model of a hybrid's correction to the bands, 3 runs: 2 s each on 4 vCPUs (AMD EPYC), summing to 6 s.", "HSE06+SOC single point with band energies, 2 runs (8 atoms, 32 k-points, light settings): 1.9 min (bands at 21 k-points) and 2.1 min (bands at 16 k-points) on 16 vCPUs (Intel Xeon).", "r²SCAN+SOC single point with band energies, 2 runs (8 atoms, 64 k-points): 33 s (bands at 154 k-points) and 34 s (bands at 153 k-points) on 16 vCPUs (Intel Xeon).", "BoltzTraP2, band interpolation and Boltzmann transport, 3 runs (8 atoms, 10 bands): from 19 s (449 irreducible k-points) to 22 s (244 irreducible k-points) on 4 vCPUs (AMD EPYC), summing to 61 s.", "BoltzTraP2, band interpolation and search for valleys (8 atoms, 10 bands, 148 irreducible k-points): 4 s on 4 vCPUs (AMD EPYC).", "Together these used 1.8 vCPU-hours."]}}